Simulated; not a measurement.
{"formula": "Mg3Hf2Zr2", "space_group": "Cmmm", "property": "orbital make-up of the electronic states", "method": {"name": "r²SCAN, with Löwdin's projections of the states", "program": "our DFT code", "known_error": "In our tests on 61 crystals, our DFT code and VASP agreed within 0.05 eV on a centre and 1 point on a share nine times in ten, but another choice of orbitals often changes a share by 10 to 60% of itself, and typically moves a centre by 0.1 eV, or by 0.3 for an early metal's d and 0.7 for a metal's p."}, "notes": ["Our DFT code projects the states on free atoms' orbitals, made orthogonal by Löwdin's method, and our own script averages over energy, so counts and shares are approximate.", "A shell's centre is the mean energy of the middle 80% of its filled states, over all its element's atoms, and its marks are the means around their 10% and 90% points. Its count includes its share of the bonds, so a formally empty shell has one too.", "Energies are from the Fermi level, and states are counted down to −17 eV. A shell may have gaps between its marks, so its centre is a mean and needn't be a level. Weight in a distant band can pull a mark far out, and the centre too.", "Densities of states are of both spins, and are converged to about 5%, except beside narrow peaks and in dips. Those at the Fermi level are averaged over about 0.1 eV, so beside a steep edge they take in its tail.", "The rest of the states lies in shells that aren't named, such as most elements' outer s, or in no orbital, as between the atoms. Most metals' empty p shells aren't projected on, so their neighbours' counts and shares take in part of that weight.", "These states are calculated without spin–orbit coupling, which would split Hf 5d."], "structure": {"cell": {"a": 3.084, "b": 34.181, "c": 3.068}, "sites": [["Mg", "2a", 0, 0, 0], ["Mg", "4j", 0, 0.4305, 0.5], ["Hf", "4j", 0, 0.2926, 0.5], ["Zr", "4i", 0, 0.1436, 0]], "relaxed_in": "r²SCAN", "starting_structure": "a calculated one from the Alexandria database"}, "values": {"filled_shells": {"Hf 5d": {"electrons_per_atom": 3.0, "centre_eV": -1.53, "lower_mark_eV": -3.0, "upper_mark_eV": -0.5}, "Zr 4d": {"electrons_per_atom": 3.3, "centre_eV": -1.59, "lower_mark_eV": -3.0, "upper_mark_eV": -0.5}}, "states_at_the_fermi_level_per_eV_per_atom": 0.4, "mean_states_per_eV_per_atom_in_ranges_from_the_fermi_level": {"−1.5 to 0 eV": 0.84, "−0.3 to 0 eV": 0.49, "0 to 0.3 eV": 0.61, "0 to 1.5 eV": 0.85}, "shares_at_the_fermi_level_percent": {"Hf 5d": 36, "Zr 4d": 32, "the rest": 32}, "states_at_the_fermi_level_per_eV_per_atom_of_its_element": {"Hf 5d": 0.5, "Zr 4d": 0.45}}, "ground_state": {"method": "r²SCAN", "program": "our DFT code", "energy_above_hull_meV_per_atom": 72, "magnetic_order": "none"}, "notes_on_the_results": {"notes": ["Within 1.5 eV of the Fermi level the density of states, per eV and atom and averaged over about 0.1 eV, is highest (1.24) at +1.00 eV. Within 1.5 eV of the Fermi level it is lowest (0.40) at the Fermi level."]}, "run_times": {"this_property": ["Our DFT code, r²SCAN single point with density of states (7 atoms, 12×12×12 k-mesh, 21×21×21 k-mesh for the density of states): 76 s on 16 vCPUs (AMD EPYC)."]}}